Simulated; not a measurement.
{"formula": "Ba4MgTa10O30", "space_group": "Imm2", "property": "relaxed structure and formation energy", "method": {"name": "r²SCAN", "program": "dft", "known_error": "On oxides and halides in our tests, it missed measured formation enthalpies by 0.07 eV per atom and volumes by 1% on average. Its competing phases and elements may have used any of our builds. Put on one zero, their energies agreed within 0.13 meV per atom in nine of ten, but about one magnetic run in fifty ended in another state."}, "notes": ["The values with spin–orbit coupling rest on a further run, with no atom moved. All the others leave it out.", "The hull is built from a list of measured and predicted phases of these elements, in the same method. Most of those were relaxed by a learned potential and then loosely by DFT, which in a few left the potential's cell as it was.", "In our tests the cohesive energies of 22 transition metals missed by 0.4 eV per atom on average, and a compound carries its elements' errors in proportion.", "A label such as Ba1 counts that element's sites, in the structure's order.", "The formation energy is relative to bcc Ba, hcp Mg, bcc Ta and O₂ molecules.", "Our list of phases has no other structure of this formula, so none was compared.", "The relaxed crystal is itself among the listed phases, one from the Materials Project.", "In a wide-gap oxide of Ti, V, Nb, Ta, Mo or W, the gap in r²SCAN is typically 0 to 15% below the measured edge of absorption, by our tests."], "caution": "Some of these results are doubtful; see the notes after them.", "values": {"formation_energy_eV_per_atom": -3.237, "energy_above_hull_meV_per_atom": 18, "cohesive_energy_eV_per_atom": 7.12, "band_gap_eV": 3.09, "density_g_per_cm3": 7.86, "volume_Å3_per_atom": 13.45, "magnetic_order": "none", "formation_energy_with_spin_orbit_eV_per_atom": -3.234, "band_gap_with_spin_orbit_eV": 3.07, "dimensions_of_bonding": 3, "is_polar": true, "nearest_neighbours_Å": {"Ta–O": 1.9, "Mg–O": 2.13, "Ba–O": 2.67}, "neighbours": {"Ba1": "11 O at 2.67 to 3.24 Å [4 more O at 3.40 Å]", "Ba2 and Ba3": "12 O at 2.73 to 3.20 Å [1 more O at 3.46 to 3.51 Å]", "Ba4": "9 O at 2.68 to 3.18 Å [6 more O at 3.39 to 3.47 Å]", "Mg": "6 O (2 at 2.13 and 4 at 2.19 Å) [distorted MgO₆ trigonal prism]", "Ta1, Ta2 and Ta3": "6 O at 1.90 to 2.12 Å [TaO₆ octahedron, uneven bonds, angles 79 to 100°]", "O1, O2 and O8": "2 Ta at 1.96 to 1.97 Å (162 to 167° apart) and 1 Ba at 2.68 to 2.96 Å", "O3, O4, O10 and O12": "2 Ta at 1.95 to 2.02 Å (137 to 147° apart) and 2 Ba at 2.67 to 3.04 Å", "O5": "2 Ta at 2.02 Å, 1 Mg at 2.13 Å and 1 Ba at 2.83 Å", "O6 and O11": "2 Ta at 1.90 to 2.12 Å (157 to 172° apart) and 2 Ba at 3.08 to 3.20 Å", "O7": "2 Ta at 1.95 Å (167° apart) and 1 Ba at 3.24 Å", "O9": "2 Ta at 1.91 and 2.10 Å and 1 Mg at 2.19 Å"}, "shortest_distances_of_other_pairs_Å": {"Mg–Ta": 3.15, "Ba–Ta": 3.55, "Ta–Ta": 3.73, "Ba–Ba": 3.9}, "lowest_mixture_of_other_formulas": [{"formula": "BaTa2O6", "space_group": "Pbam", "share_of_atoms": 0.8, "formation_energy_eV_per_atom": -3.283, "structure_is_by_analogy": true}, {"formula": "MgTa2O6", "space_group": "Pbcn", "share_of_atoms": 0.2, "formation_energy_eV_per_atom": -3.141, "structure_is_by_analogy": true}], "energy_above_that_mixture_meV_per_atom": 18}, "structure": {"cell": {"a": 7.791, "b": 10.221, "c": 15.199}, "sites": [["Ba", "2a", 0, 0, 0], ["Ba", "2a", 0, 0, 0.4102], ["Ba", "2b", 0, 0.5, 0.4898], ["Ba", "2b", 0, 0.5, 0.8972], ["Mg", "2a", 0, 0, 0.6753], ["Ta", "4c", 0.2509, 0, 0.2012], ["Ta", "8e", 0.2489, 0.3128, 0.072], ["Ta", "8e", 0.2504, 0.3164, 0.3235], ["O", "2a", 0, 0, 0.1827], ["O", "2b", 0, 0.5, 0.721], ["O", "4c", 0.2349, 0, 0.8722], ["O", "4c", 0.2838, 0, 0.5365], ["O", "4d", 0, 0.1396, 0.5711], ["O", "4d", 0, 0.198, 0.8475], ["O", "4d", 0, 0.2948, 0.0791], ["O", "4d", 0, 0.3353, 0.33], ["O", "8e", 0.2124, 0.1343, 0.7039], ["O", "8e", 0.2203, 0.3695, 0.6082], ["O", "8e", 0.2325, 0.2468, 0.4543], ["O", "8e", 0.2296, 0.1302, 0.2969]], "relaxed_in": "r²SCAN", "before_relaxation": {"source": "a calculated one from the Materials Project", "space_group": "Imm2", "cell": {"a": 7.92, "b": 10.367, "c": 15.259}, "sites": [["Ba", "2a", 0, 0, 0], ["Ba", "2a", 0, 0, 0.411], ["Ba", "2b", 0, 0.5, 0.5024], ["Ba", "2b", 0, 0.5, 0.9011], ["Mg", "2a", 0, 0, 0.6783], ["Ta", "4c", 0.2506, 0, 0.2051], ["Ta", "8e", 0.2473, 0.314, 0.0748], ["Ta", "8e", 0.2499, 0.318, 0.3271], ["O", "2a", 0, 0, 0.2006], ["O", "2b", 0, 0.5, 0.7085], ["O", "4c", 0.2544, 0, 0.876], ["O", "4c", 0.2717, 0, 0.5357], ["O", "4d", 0, 0.1479, 0.5731], ["O", "4d", 0, 0.1771, 0.8487], ["O", "4d", 0, 0.3104, 0.0818], ["O", "4d", 0, 0.3213, 0.329], ["O", "8e", 0.2133, 0.1331, 0.7056], ["O", "8e", 0.2393, 0.3692, 0.6101], ["O", "8e", 0.2399, 0.2481, 0.4562], ["O", "8e", 0.2499, 0.1308, 0.3005]]}}, "notes_on_the_results": {"notes": ["DFT reaches this structure both by itself and after a learned potential has taken the relaxation's first steps. No distortion of lower symmetry was looked for, except any that an order of spins or orbitals brings, so the crystal may be unstable against one.", "Through its 9 to 12 O, each Ba shares faces with 2 Ba and 2 to 4 Ta, edges with 0 to 2 Ba, 0 to 1 Mg and 4 to 8 Ta, and corners with 0 to 2 Ba and 0 to 4 Ta. Through its 6 O, Mg shares edges with 1 Ba and 4 Ta, and corners with 4 Ta. Through its 6 O, Ta1 shares faces with 2 Ba, edges with 2 Ba, and corners with 6 Ta (Ta–O–Ta 143 to 164°). Through its 6 O, Ta2 shares a face with 1 Ba, edges with 2 Ba and 1 Mg, and corners with 1 Ba and 6 Ta (Ta–O–Ta 145 to 172°). Through its 6 O, Ta3 shares a face with 1 Ba, edges with 3 Ba, and corners with 1 Mg and 6 Ta (Ta–O–Ta 137 to 172°).", "The MgTa₂O₆ in the mixture lies 6 meV per atom below a measured form, which is in space group P4_2/mnm (COD 2002433).", "No moments survive from a start with parallel spins.", "Whether the band gap is direct is left open, since the calculated cell is nearly 2 copies of a smaller one, whose bands it folds together."]}, "run_times": {"relaxation_and_ground_state": ["The learned potential PET-MAD, first guess at the structure, which DFT may not use (45 atoms): 35 s on 4 vCPUs (AMD EPYC).", "r²SCAN single point, 3 runs (45 atoms): from 27 s to 30 s (both of those: 3×3×3 k-mesh, spin-polarised) on 16 vCPUs (AMD EPYC), summing to 86 s.", "r²SCAN single point (45 atoms, 16 k-points): 24 s on 4 vCPUs (AMD EPYC).", "r²SCAN relaxation, 2 runs (45 atoms): 19 s (16 k-points, 6 steps) and 26 s (3×3×3 k-mesh, 5 steps) on 16 vCPUs (AMD EPYC).", "r²SCAN single point with band energies, 2 runs (45 atoms, 3×3×3 k-mesh): 26 s (bands at 17 k-points) and 42 s (bands at 36 k-points) on 16 vCPUs (AMD EPYC).", "r²SCAN+SOC single point with band energies (45 atoms, 16 k-points, bands at 9 k-points): 50 s on 16 vCPUs (AMD EPYC).", "Together these used 70 vCPU-minutes."]}}